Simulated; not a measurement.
{"material": "AlN with In on 8.33% of the cation sites, with the dopants filling whole columns along c, stress-free", "wanted": "its permittivity, stiffness and piezoelectric constants", "series": ["AlN with 4 In on cation sites, in a cell of 48 formula units, stress-free: the dopants' arrangement changes", "AlN with 4 X on cation sites, in a cell of 48 formula units, with the dopants filling whole columns along c, stress-free: the element X changes", "AlN with n In on cation sites, in a cell of 48 formula units, with the dopants filling whole columns along c, stress-free: the number n changes"], "method": "Plane-wave PAW DFT in our DFT code, at 0 K, in a neutral periodic cell of 48 formula units, Al44In4N48, with a smooth cutoff centred at 570 eV (510 in HSE06). Structures were searched with the learned potential PET-MAD, and relaxed on the forces of r²SCAN+rVV10. The cell's a and c are relaxed, and it keeps its hexagonal shape. Values in r²SCAN, PBEsol, LDA and HSE06 are each relaxed again in that functional, on its own lattice. Gaps are between the last filled and the first empty level on four k-points that include Γ, after a search for lower electronic states. Optical permittivities and Born charges are by perturbation theory, on k-points that our DFT code refines. The ions' harmonic response, the stiffness and the Berry phases are by finite differences on the k-point (¼, ¼, ¼), and in HSE06 on those four points.", "definitions": "Permittivities are relative and at fixed strain, stiffnesses are at fixed field, and piezoelectric constants are the proper ones. All are those of one domain, with no part from moving walls, hopping defects or a change of phase. Axis 3 is c, from a cation to the anion that it bonds along c, and the tensors are averaged about it. d33f = e33/C33 and e31f = e31 − e33·C13/C33 are a clamped film's, kt² = e33²/(e33² + ε₀·ε33·C33), and the sound speed is the longitudinal one at open circuit. The effective polar frequency is that at which one vibration with all the Born charges' strength would give the ions' part of the permittivity. The shifts are means along axis 3, for a field or a strain along it, and linearity is tested only there. Coordinations are Hoppe's effective ones.", "known_errors": ["Mean errors of r²SCAN+rVV10 against measurements at room temperature, with marks that were set beforehand: undoped wurtzites' stiffness, 5% on 15 values (mark 10%); undoped wurtzites' piezoelectric constants, 17% on 6 values (mark 20%); undoped wurtzites' static permittivity, 8% on 5 values (mark 15%); AlScN's stiffness, 5% on 14 values (mark 10%) and 8% on 6 changes with doping (mark 50%); AlScN's piezoelectric constants e, 10% on 11 values (mark 20%) and 22% on 2 changes with doping (mark 50%); AlScN's piezoelectric constants d, 13% on 7 values (mark 30%); d33 in wurtzite alloys other than AlScN, 57% on 4 values (mark 30%), which misses; their gain in d33, 37% on 6 changes with doping (mark 50%); AlN alloys' coupling, 36% on 7 values (mark 30%) and 65% on 2 changes with doping (mark 50%), which misses; AlN alloys' sound speed, 6% on 5 values (mark 7%) and 20% on 3 changes with doping (mark 50%); AlN alloys' static permittivity, 19% on 8 values (mark 20%); wurtzites' optical permittivity, 12% on 11 values (mark 10%) and 37% on 5 changes with doping (mark 50%), which misses.", "For AlN and its alloys alone, the sizes were off by these amounts: static permittivity −35 to +15% (9 values); constants e −13 to +24% (14 values); constants d −22 to +28% (9 values); coupling −4 to +94% (7 values); stiffness −16 to +14% (19 values); optical permittivity −6 to −3% (3 values).", "Most alloys' measured values are films' or resonators', and laboratories differ by up to about half, so that error may not all be the method's. Strained films, GaN's piezoelectric constants and hosts other than AlN, GaN and ZnO weren't checked against measurements.", "Against denser k-meshes, in three alloys, the semilocal permittivities, stiffnesses and e33 moved by 0.2% at most, and the shears' e by under 2%.", "In 8 polar cells VASP, along our DFT code's patterns of shifts, differed on average by 12.6% in the ions' part of ε33, 1.2% in e33 and 0.3% in C33.", "In 12 nitride alloys, the standard deviation between two or three quasi-random arrangements was 0 to 8% in e33, 1 to 12% in d33f and 0 to 5% in ε33."], "phases": {"wurtzite": {"static_permittivity_33": {"r²SCAN+rVV10": 9.48, "r²SCAN": 9.51, "PBEsol": 10.12, "LDA": 9.83, "HSE06": 9.42}, "static_permittivity_11": {"r²SCAN+rVV10": 8.08, "r²SCAN": 8.1, "PBEsol": 8.6, "LDA": 8.39, "HSE06": 8.02}, "optical_permittivity_33": {"r²SCAN+rVV10": 4.59, "r²SCAN": 4.57, "PBEsol": 5.0, "LDA": 4.88, "HSE06": 4.48}, "optical_permittivity_11": {"r²SCAN+rVV10": 4.39, "r²SCAN": 4.37, "PBEsol": 4.76, "LDA": 4.66, "HSE06": 4.3}, "e33_C_per_m2": {"r²SCAN+rVV10": 1.44, "r²SCAN": 1.39, "PBEsol": 1.49, "LDA": 1.54, "HSE06": 1.44}, "e31_C_per_m2": {"r²SCAN+rVV10": -0.6, "r²SCAN": -0.58, "PBEsol": -0.63, "LDA": -0.65, "HSE06": -0.6}, "e15_C_per_m2": {"r²SCAN+rVV10": -0.34, "r²SCAN": -0.32, "PBEsol": -0.36, "LDA": -0.38, "HSE06": -0.34}, "d33_pm_per_V": {"r²SCAN+rVV10": 5.0, "r²SCAN": 4.9, "PBEsol": 5.7, "LDA": 5.7, "HSE06": 5.1}, "d31_pm_per_V": {"r²SCAN+rVV10": -2.2, "r²SCAN": -2.1, "PBEsol": -2.5, "LDA": -2.5, "HSE06": -2.2}, "d15_pm_per_V": {"r²SCAN+rVV10": -3.0, "r²SCAN": -2.8, "PBEsol": -3.5, "LDA": -3.5, "HSE06": -3.0}, "d33f_pm_per_V": {"r²SCAN+rVV10": 3.82, "r²SCAN": 3.71, "PBEsol": 4.26, "LDA": 4.22, "HSE06": 3.86}, "e31f_C_per_m2": {"r²SCAN+rVV10": -1.0, "r²SCAN": -0.96, "PBEsol": -1.07, "LDA": -1.12, "HSE06": -1.01}, "thickness_coupling_kt2_percent": {"r²SCAN+rVV10": 6.1, "r²SCAN": 5.8, "PBEsol": 6.6, "LDA": 7.0, "HSE06": 6.3}, "C33_GPa": {"r²SCAN+rVV10": 376, "r²SCAN": 375, "PBEsol": 349, "LDA": 366, "HSE06": 374}, "C11_GPa": {"r²SCAN+rVV10": 387, "r²SCAN": 385, "PBEsol": 359, "LDA": 377, "HSE06": 386}, "C12_GPa": {"r²SCAN+rVV10": 138, "r²SCAN": 135, "PBEsol": 133, "LDA": 141, "HSE06": 138}, "C13_GPa": {"r²SCAN+rVV10": 106, "r²SCAN": 103, "PBEsol": 104, "LDA": 110, "HSE06": 107}, "C44_GPa": {"r²SCAN+rVV10": 113, "r²SCAN": 114, "PBEsol": 103, "LDA": 107, "HSE06": 114}, "sound_speed_along_c_km_per_s": {"r²SCAN+rVV10": 10.35, "r²SCAN": 10.34, "PBEsol": 10.03, "LDA": 10.18, "HSE06": 10.33}, "gap_eV": {"r²SCAN+rVV10": 4.11, "r²SCAN": 4.11, "PBEsol": 3.45, "LDA": 3.69, "HSE06": 4.9}, "lattice_constants_A": {"r²SCAN+rVV10": [3.138, 5.035], "r²SCAN": [3.142, 5.042], "PBEsol": [3.146, 5.047], "LDA": [3.12, 5.007], "HSE06": [3.138, 5.031]}, "what_explains_them_in_r²SCAN+rVV10": {"c_over_a": 1.605, "mean_u": 0.3812, "least_and_most_buckling_of_a_column_A": [0.36, 0.65], "volume_per_cation_site_A3": 21.46, "density_g_per_cm3": 3.737, "by_element": {"Al": {"coordination": 4.0, "bond_A": 1.894, "bader_charge_e": 2.5, "born_charge_11_33_e": [2.55, 2.66], "shift_against_N_pm_per_MV_per_cm": 0.2, "shift_against_N_pm_per_percent_of_strain": 0.88}, "In": {"coordination": 4.0, "bond_A": 2.122, "bader_charge_e": 1.56, "born_charge_11_33_e": [2.62, 3.11], "shift_against_N_pm_per_MV_per_cm": 0.31, "shift_against_N_pm_per_percent_of_strain": 1.63}, "N": {"coordination": 3.9, "bond_A": 1.901, "bader_charge_e": -2.42, "born_charge_11_33_e": [-2.55, -2.7]}}, "effective_polar_frequency_11_33_per_cm": [655, 601], "ions'_part_of_the_permittivity_33": {"linear": 4.89, "between fields of ±1 MV/cm": 4.89}, "with_the_ions_clamped": {"e33_C_per_m2": -0.47, "C33_GPa": 464}, "ions'_part_of_e33_C_per_m2": {"linear": 1.91, "between strains of ±0.5%": 1.91}}}}, "changes": {"from": "AlN with In on 8.33% of the cation sites, stress-free", "the wurtzite phase's static permittivity along c": {"r²SCAN+rVV10": 0.02, "r²SCAN": 0.01, "PBEsol": 0.0, "LDA": 0.0, "HSE06": 0.0, "methods_agree_on_the_sign": "too close to tell"}, "the wurtzite phase's e33, in C/m²": {"r²SCAN+rVV10": 0.0, "r²SCAN": 0.0, "PBEsol": 0.0, "LDA": -0.01, "HSE06": -0.01, "methods_agree_on_the_sign": "too close to tell"}, "the wurtzite phase's d33 with its plane clamped, in pm/V": {"r²SCAN+rVV10": -0.05, "r²SCAN": -0.04, "PBEsol": -0.06, "LDA": -0.05, "HSE06": -0.06, "methods_agree_on_the_sign": "too close to tell"}, "the wurtzite phase's thickness coupling kt², in %": {"r²SCAN+rVV10": -0.1, "r²SCAN": -0.1, "PBEsol": -0.1, "LDA": -0.1, "HSE06": -0.1, "methods_agree_on_the_sign": "too close to tell"}, "the wurtzite phase's C33, in GPa": {"r²SCAN+rVV10": 4, "r²SCAN": 4, "PBEsol": 4, "LDA": 4, "HSE06": 4, "methods_agree_on_the_sign": "yes"}}, "r²SCAN+rVV10_structure_of_the_wurtzite_phase": {"cell_A": [[9.413, 0.0, 0.0], [0.0, 10.869, 0.0], [0.0, 0.0, 10.07]], "fractional_positions": {"Al": "0.9970 0.0006 0.9999; 0.1639 0.2561 0.9998; 0.0022 0.1670 0.2492; 0.1659 0.4187 0.2494; 0.9970 0.0006 0.4999; 0.1639 0.2561 0.4998; 0.0022 0.1670 0.7492; 0.1659 0.4187 0.7494; 0.9978 0.4996 0.9992; 0.1633 0.7451 0.9999; 0.0030 0.6661 0.2499; 0.1616 0.9138 0.2510; 0.9978 0.4996 0.4993; 0.1633 0.7451 0.4999; 0.0030 0.6661 0.7499; 0.1616 0.9138 0.7510; 0.5020 0.2540 0.9999; 0.3312 0.1726 0.2513; 0.4980 0.4126 0.2499; 0.5020 0.2540 0.4999; 0.3312 0.1726 0.7513; 0.4980 0.4126 0.7499; 0.3335 0.5004 0.9989; 0.4987 0.7480 0.0014; 0.3293 0.6668 0.2496; 0.5013 0.9186 0.2514; 0.3335 0.5004 0.4989; 0.4987 0.7480 0.5014; 0.3293 0.6668 0.7496; 0.5013 0.9186 0.7514; 0.6707 0.9999 0.9996; 0.8341 0.2480 0.9994; 0.6665 0.1663 0.2489; 0.8361 0.4106 0.2498; 0.6707 0.9999 0.4996; 0.8341 0.2480 0.4994; 0.6665 0.1663 0.7489; 0.8361 0.4106 0.7498; 0.6688 0.4941 0.0013; 0.8384 0.7529 0.0010; 0.8367 0.9216 0.2499; 0.6688 0.4941 0.5013; 0.8384 0.7529 0.5010; 0.8367 0.9216 0.7499", "In": "0.3323 0.0010 0.9996; 0.3323 0.0010 0.4996; 0.6677 0.6657 0.2496; 0.6677 0.6657 0.7496", "N": "0.0019 0.0030 0.1887; 0.1653 0.2533 0.1891; 0.0017 0.1668 0.4395; 0.1650 0.4207 0.4393; 0.0019 0.0030 0.6887; 0.1653 0.2533 0.6891; 0.0017 0.1668 0.9395; 0.1650 0.4207 0.9393; 0.9983 0.4998 0.1895; 0.1661 0.7485 0.1887; 0.9981 0.6636 0.4387; 0.1485 0.9063 0.4372; 0.9983 0.4998 0.6895; 0.1661 0.7485 0.6887; 0.9981 0.6636 0.9387; 0.1485 0.9063 0.9372; 0.3304 0.0028 0.2134; 0.4994 0.2478 0.1889; 0.3324 0.1865 0.4374; 0.5006 0.4188 0.4389; 0.3304 0.0028 0.7134; 0.4994 0.2478 0.6889; 0.3324 0.1865 0.9374; 0.5006 0.4188 0.9389; 0.3339 0.5000 0.1896; 0.4824 0.7585 0.1864; 0.3326 0.6663 0.4390; 0.5176 0.9082 0.4364; 0.3339 0.5000 0.6896; 0.4824 0.7585 0.6864; 0.3326 0.6663 0.9390; 0.5176 0.9082 0.9364; 0.6674 0.0003 0.1890; 0.8350 0.2460 0.1893; 0.6661 0.1667 0.4396; 0.8347 0.4134 0.4391; 0.6674 0.0003 0.6890; 0.8350 0.2460 0.6893; 0.6661 0.1667 0.9396; 0.8347 0.4134 0.9391; 0.6676 0.4802 0.1874; 0.8515 0.7603 0.1872; 0.6696 0.6639 0.4634; 0.8338 0.9182 0.4387; 0.6676 0.4802 0.6874; 0.8515 0.7603 0.6872; 0.6696 0.6639 0.9634; 0.8338 0.9182 0.9387"}}, "run_times": ["one phase's search with PET-MAD, and its r²SCAN+rVV10 relaxations in our DFT code, 2 runs (96 atoms): 152 to 241 s each on 8 vCPUs (AMD EPYC).", "r²SCAN+rVV10 relaxations and responses to fields and strains, for 1 phase, in our DFT code (96 atoms): 47 s on one H200.", "the phases relaxed again in r²SCAN, in our DFT code, with steps from PET-MAD (96 atoms): 73 s on 8 vCPUs (AMD EPYC).", "r²SCAN relaxations and responses to fields and strains, for 1 phase, in our DFT code (96 atoms): 29 s on one H200.", "the phases relaxed again in PBEsol, in our DFT code, with steps from PET-MAD (96 atoms): 48 s on 8 vCPUs (AMD EPYC).", "PBEsol relaxations and responses to fields and strains, for 1 phase, in our DFT code (96 atoms): 27 s on one H200.", "the phases relaxed again in LDA, in our DFT code, with steps from PET-MAD (96 atoms): 43 s on 8 vCPUs (AMD EPYC).", "LDA relaxations and responses to fields and strains, for 1 phase, in our DFT code (96 atoms): 23 s on one H200.", "HSE06 relaxations and responses to fields and strains, for 1 phase, in our DFT code (96 atoms): 98 s on one H200."]}